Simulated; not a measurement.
{"step": "SiHBr2* → SiBr2* + H*", "face": "C49-TiSi₂(021)", "about": "Part of a network of reactions for the thermal atomic layer deposition of TiSi2 on itself. The slab was cut from the crystal at rev-vdW-DF2's lattice (a = 3.537, b = 13.585, c = 3.572 Å), and is 8.6 Å thick, with its lowest 56% of atoms held and Si outermost. In rev-vdW-DF2 it had the lowest surface energy, by only 0.1%, of 34 endings of 9 low-index faces that aren't polar, each in its smallest cell, at chemical potentials midway between those of the film's equilibria with its two neighbouring solids. In rev-vdW-DF2's tests of this slab with Cl, CO and an adatom, a finer k-mesh than the energies' moved an energy of adsorption by up to 0.010 eV (0.7%), a wider cell (where the site was the same) by 0.01 eV (0.8%), and more held layers by 0.04 eV (3.3%), where the percentages are of those energies' mean size. By rev-vdW-DF2's static energies this ending would take up more Si even at the film's Si-poor limit, so a lone fragment here binds to a face that would probably be partly covered. The solid TiSi2 of a cycle's reactions is the usual form, against which this one's static energy is -0.015 eV an atom in rev-vdW-DF2. The film is taken to be this form of the crystal, though it may grow in another, or be amorphous.", "method": "Plane-wave PAW DFT in our DFT code. rev-vdW-DF2 made the structures and vibrations, from starts that learned potentials proposed, and r²SCAN+rVV10, optB88-vdW and RPBE are single points on those structures. optB88-vdW is close kin to rev-vdW-DF2, so their agreement shows little, and RPBE has no dispersion, so it binds large fragments too weakly. A star marks what is adsorbed. Each fragment is alone in its cell on a clean face, where a film that grows is crowded and rough. Energies are electronic, with no zero-point energy unless they say so. The slab is Ti30Si60, with its lowest 50 atoms held, in a cell of 1.36 nm² by 25 Å, with a dipole correction. Its k-mesh is 2×2 shifted for structures and 3×3 for energies, which are extrapolated from a Gaussian smearing of 0.2 eV. Each energy had a search for lower electronic states. rev-vdW-DF2's also tested for a magnet, and the other methods have spin only where it found one. Wavenumbers are with the slab held still, so by the reduced mass the stretch of a bond to one of its atoms is too low, by up to about half where that atom is much the lighter. Reactants and products are each at their lowest found, and apart, from runs that aren't among those timed here. Atoms count as bonded within 1.22 times the sum of their covalent radii plus 0.1 Å, and hollows of different stacking aren't told apart.", "search": "The learned potential PET-MAD began 18 scans and 40 guesses with the bonds half made, and refined the lowest, which it also tried at 24 other places. Another learned potential climbed from 32 copies of the lowest tops. DFT tried 1 of the lowest paths, and a lower one may exist. Moves between sites and conformers are taken to be faster than the step. One calculator jumped between all these structures, which is the likely cause of any warning on its trajectory's energy.", "known_errors": ["Against 15 barriers of small molecules on Ru, Rh, Ir and NiAl, derived from measurements (three are those of functionals that match molecular beams, one of them RPBE), the mean absolute error was 0.41 eV (46% of the mean size) in rev-vdW-DF2, 0.50 (55%) in r²SCAN+rVV10, 0.35 (39%) in optB88-vdW and 0.16 (18%) in RPBE. On average rev-vdW-DF2 put the 7 from the gas 0.56 eV (77%) too low, the 5 splittings on the surface 0.29 eV (31%) too low and the 3 recombinations 0.28 eV (22%) too high. In rev-vdW-DF2, 29 differences between them of over 0.2 eV (0.87 on average) were 58% off, and 86% had the right sign. So rev-vdW-DF2 missed our pass mark (0.2 eV and 25%, with differences under 50% off and 85% right in sign). RPBE met it. Trends between faces are barely tested. No measured case had a halogen, a precursor or a large ligand, or was on Mo or a silicide.", "A random 162 steps were searched again on PET-MAD alone, about three times as hard and from another seed. In rev-vdW-DF2 its top was over 0.1 eV lower (about 14% of a typical barrier) in 24, and that much higher in 11. Only 10 of the lower ones were converged saddles that lead to the products, and those were at most 0.5 eV lower.", "As a test of the program alone, VASP made r²SCAN+rVV10 single points on the same structures for 1099 steps of smaller fragments without spin. Its barriers differed from our DFT code's by a mean 0.004 eV (0.6% of their mean size), and by at most 0.03."], "outcome": "The top is a saddle that was converged on DFT's forces, with a negative curvature along its mode. DFT relaxations from its two sides gave the structures before and after it. Those could stop at 0.05 eV/Å, so either may be a shelf and no true minimum.", "top_above_the_reactants_eV": {"rev-vdW-DF2": 0.41, "r²SCAN+rVV10": 0.52, "optB88-vdW": 0.43, "RPBE": 0.47, "range": "0.11 eV, 24% of their mean size (0.11 eV without RPBE)"}, "reaction_energy_eV": {"rev-vdW-DF2": -0.24, "r²SCAN+rVV10": -0.35, "optB88-vdW": -0.2, "RPBE": -0.29, "range": "0.15 eV, 56% of their mean size (0.15 eV without RPBE)", "signs": "agree"}, "rates": {"about": "By transition-state theory, at kT/h over the highest in free energy of the top and the two sides, with no tunnelling, diffusion or count of equivalent paths. Where two fragments meet, a constant is per site, and is to be multiplied by both coverages. The adsorbate's atoms vibrate harmonically on a rigid slab, with imaginary modes and those under 50 cm⁻¹ raised to that, which understates the entropy of what is loosely bound.", "°C": [200, 300, 400], "forward": {"rev-vdW-DF2_zero_point_change_to_the_top_eV": -0.07, "rev-vdW-DF2_prefactor_over_the_top_at_300_°C_per_s": "9.3e+12", "log10_rate_constant_per_s": {"rev-vdW-DF2": [9.3, 10.0, 10.5], "r²SCAN+rVV10": [8.1, 9.0, 9.7], "optB88-vdW": [9.1, 9.8, 10.3], "RPBE": [8.7, 9.5, 10.0], "range": [1.2, 1.0, 0.8], "range_without_RPBE": [1.2, 1.0, 0.8]}}, "backward": {"rev-vdW-DF2_zero_point_change_to_the_top_eV": -0.04, "rev-vdW-DF2_prefactor_over_the_top_at_300_°C_per_s": "7.1e+12", "log10_rate_constant_per_s": {"rev-vdW-DF2": [6.2, 7.4, 8.2], "r²SCAN+rVV10": [4.0, 5.6, 6.7], "optB88-vdW": [6.4, 7.6, 8.4], "RPBE": [5.2, 6.5, 7.5], "range": [2.4, 2.0, 1.7], "range_without_RPBE": [2.4, 2.0, 1.7]}}}, "in_rev-vdW-DF2": {"apart": {"SiHBr2*": "Si to 1 Si and 1 Ti; H to 1 Ti", "SiBr2*": "Si to 2 Si", "H*": "H to 1 Si"}, "along_the_path": {"before": {"eV_against_the_top_on_the_structures_mesh": -0.39, "parting_Si2–H3_Å": 1.56, "bonded": "Si to 1 Si and 1 Ti; H to 1 Ti"}, "top": {"eV_against_the_top_on_the_structures_mesh": 0.0, "parting_Si2–H3_Å": 2.21, "bonded": "Si to 1 Si and 1 Ti; H to 1 Si and 1 Ti"}, "after": {"eV_against_the_top_on_the_structures_mesh": -0.05, "parting_Si2–H3_Å": 2.61, "bonded": "Si to 1 Si and 1 Ti; H to 1 Si and 2 Ti"}}, "at_the_top": {"bonds_to_the_slab_Å": {"Si2–Si(s)": [2.35], "Si2–Ti(s)": [2.6], "H3–Si(s)": [1.66], "H3–Ti(s)": [1.92]}, "own_bonds_Å": {"Br1–Si2": 2.27, "Si2–Br4": 2.27}, "bader_charge_e": -0.8, "bader_charges_e": {"Br1": -0.64, "Si2": 1.02, "H3": -0.55, "Br4": -0.63}, "work_function_eV": {"clean": 4.95, "with_it": 5.15}, "d_band_centre_of_the_bonded_atoms_when_clean_eV": 1.01, "largest_move_of_a_slab_atom_Å": 0.27, "wavenumbers_cm-1": "212i 28 39 43 79 86 147 243 390 410 1027 1231", "structure_Å": "Br1 0.00 0.00 2.79; Si2 1.38 -1.03 1.32; H3 1.29 0.99 0.43; Br4 2.66 -2.34 2.65; Ti(s) 2.02 -0.06 -1.01; Si(s) 0.15 -2.24 -0.28; Si(s) 1.93 2.47 0.01"}}, "run_times": ["a search for a fragment's poses with the learned potential PET-MAD (94 atoms): 480 s on 16 vCPUs (Intel Xeon).", "a search for a step's saddles with the learned potential PET-MAD (94 atoms): 1,017 s on 16 vCPUs (AMD EPYC).", "rev-vdW-DF2 search for a saddle and its ends in our DFT code, with the learned potential PET-MAD choosing the steps (94 atoms): 411 s on 16 vCPUs (Intel Xeon).", "rev-vdW-DF2 relaxation of a slab in our DFT code (90 atoms): 52 s on 16 vCPUs (Intel Xeon).", "rev-vdW-DF2 single point on a slab in our DFT code, with a search for lower electronic states, 3 runs (90 to 94 atoms): 31 to 283 s each on 16 vCPUs (AMD EPYC, Intel Xeon).", "r²SCAN+rVV10 single point on a slab in our DFT code, with a search for lower electronic states, 2 runs (90 to 94 atoms): 119 to 198 s each on 16 vCPUs (AMD EPYC, Intel Xeon).", "optB88-vdW single point on a slab in our DFT code, with a search for lower electronic states, 2 runs (90 to 94 atoms): 33 to 69 s each on 16 vCPUs (AMD EPYC).", "RPBE single point on a slab in our DFT code, with a search for lower electronic states, 2 runs (90 to 94 atoms): 44 to 58 s each on 16 vCPUs (AMD EPYC, Intel Xeon).", "searches for saddles and their ends with a learned potential, and not DFT (94 atoms): 20 s on one shared H100.", "rev-vdW-DF2 force constants of an adsorbate by finite differences in our DFT code (94 atoms): 272 s on 16 vCPUs (AMD EPYC)."]}